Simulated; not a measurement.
{"formula": "BaPdCuSn2", "space_group": "I-4m2", "property": "plasma frequency and Fermi velocity", "method": {"name": "r²SCAN", "program": "The DFT code and BoltzTraP2 26.3.1", "known_error": "In our tests on 28 metals, its plasma frequencies missed the measured ones by 13% in the median and were mostly too high, most of all in the magnets Fe and FeSn, at 1.7 and 2.6 times the measured."}, "notes": ["BoltzTraP2 interpolated the bands from 153 irreducible k-points. The sums over the Fermi surface are at 300 K, without spin–orbit coupling. The plasma frequency is Drude's, unscreened. All electrons are taken to have one mean free path λ, which isn't calculated. Correlations that make electrons heavier are left out."], "values": {"plasma_frequency_eV": 4.66, "rms_fermi_velocity_1e5_m_per_s": 6.34, "resistivity_times_mean_free_path_1e-16_ohm_m2": 15.6, "lowest_plasma_frequency_eV": 4.57, "highest_plasma_frequency_eV": 4.83, "resistivity_times_mean_free_path_along_best_axis_1e-16_ohm_m2": 15.1, "resistivity_times_mean_free_path_along_worst_axis_1e-16_ohm_m2": 16.7}, "structure": {"cell": {"a": 4.742, "c": 10.961}, "sites": [["Ba", "2a", 0, 0, 0], ["Pd", "2c", 0, 0.5, 0.25], ["Cu", "2d", 0, 0.5, 0.75], ["Sn", "4e", 0, 0, 0.3608]], "relaxed_in": "r²SCAN", "starting_structure": "a calculated one from the Alexandria database"}, "ground_state": {"method": "r²SCAN", "program": "dft", "energy_above_hull_meV_per_atom": 62, "magnetic_order": "none"}, "notes_on_the_results": {"notes": ["The plasma frequency is 4.57 eV in the ab plane and 4.83 along c, with a root mean square of 4.66. On their own k-mesh, these sums have 0.51 states per eV and atom at the Fermi level.", "The resistivity times λ is 15.1 × 10⁻¹⁶ Ω m² in the ab plane and 16.7 along c, with a harmonic mean of 15.6."]}, "run_times": {"this_property": ["r²SCAN single point with band energies, 3 runs (5 atoms, 400 k-points): from 30 s (bands at 66 k-points) to 55 s (bands at 320 k-points) on 4 vCPUs (Intel Xeon), summing to 2.1 min.", "BoltzTraP2, band interpolation and Boltzmann transport, 2 runs (5 atoms, 4 bands): 9 s (66 irreducible k-points) and 10 s (153 irreducible k-points) on 4 vCPUs (AMD EPYC).", "Together these used 9.9 vCPU-minutes."]}}